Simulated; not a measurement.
{"pair": "V–Bi", "atomic_numbers": [23, 83], "series": ["Short-range repulsion between V and another atom", "Short-range repulsion between Bi and another atom"], "about": "The energy of two neutral atoms as they're pushed together, over that of the separate atoms in the same method. It sets how an ion scatters and slows in plasma etching, sputtering and implantation. Each value is that of the lowest electronic state found with the nuclei at rest. A real collision can be too fast to stay in that state, and can eject electrons, and in a solid the neighbours change the last few eV.", "method": "All-electron calculations in PySCF, spin-unrestricted, with scalar relativity (spin-free X2C), Gaussian nuclei, density fitting and no spin–orbit coupling. The basis is Dyall's uncontracted all-electron triple-zeta one, to which we added even-tempered diffuse functions, and d and f functions in its gaps. It has no counterpoise correction. Of the functionals, r²SCAN is the main one, and only ωB97M-V has a term for dispersion.", "search": "At each distance r²SCAN searched the spins and the numbers of filled σ, π, δ and φ orbitals, in the like double-zeta basis, with real orbitals and the symmetry C2v. It moved one electron at a time, tried the neighbouring distances' configurations and orbitals, and tried opposite spins on the two atoms. The other methods ranked up to twelve of its configurations within 2 eV of its lowest, in that basis. Its own lowest few and each of theirs were then run in the triple-zeta basis, where each method gives its lowest. They all start from r²SCAN's orbitals, so they can miss a state that it puts higher or lacks, as where Hartree–Fock would part the two spins further, or slide into another of the same symmetry. No solution's stability was tested, so one may be a saddle point, and too high. For each free atom, up to eight within 2 eV were run in every method. A d-block atom was also run from every high-spin filling of its s and d orbitals, and of their hybrids. Under about 100 eV, Hartree–Fock then made a like search of its own for the pair, and gives the lower of its two results. MP2 and CCSD(T) weren't run on that search's states.", "correlated_methods": "CCSD(T) is unrestricted MP2 in the triple-zeta basis, plus the difference between CCSD(T) and MP2 in the double-zeta one, without its highest empty orbitals. For the pair it's the lowest over the configurations that are lowest in r²SCAN, ωB97M-V or MP2. A run with an amplitude over 0.6 has broken down, and isn't counted, for the pair or for an atom. CCSD(T) also needs the same Hartree–Fock determinant in both bases. So under 100 eV it isn't given where a jump in the difference between their MP2 correlation energies suggests otherwise, as at about 0.2% of points. MP2 and CCSD(T) correlate the outer 34 of the 106 electrons, and are given only at distances where a gap still lies between those and the rest. In MP2 tests of four heavy pairs that freeze shallow shells, that raised the repulsion by up to 4% at 20 to 110 eV, and by up to 16% at a few eV.", "formulas": "ZBL, Kr–C and Molière aren't calculations of this pair. They're the general screened Coulomb formulas that simulators of sputtering and implantation use, with the last two on Firsov's screening length, as in SDTrimSP's manual (Mutzke et al., report IPP 2019-02).", "numerical_checks": "A sample of 89 pairs was searched again, about twice as widely. Atoms with open d shells are the hardest to search, and there is one such atom in 39 of those pairs, and two in 14. Of the sample's 1845 distances, the second search was over 0.05 eV lower at 5 (at worst by 0.08 eV, for Mg–La at 2.2 Å, or 4% of its energy of 2.11 eV), and the first at 4 (at worst by 0.12 eV, for Br–Zr at 2 Å, or 7.1% of its energy of -1.67 eV). At 24 test geometries of 12 pairs, a much finer grid, exact integrals on the same density, and dropping fewer nearly dependent functions each moved r²SCAN's repulsion by at most 0.004 eV, and at most 0.7%.", "lab_check": "This sort of pair hasn't been checked against measurements, which we have only for pairs of noble gases. Pairs of noble gases missed our check against 26 curves of 14 pairs, which were fitted to the scattering of fast beams between 1954 and 1974, and mostly come from one review (Leonas, Sov. Phys. Usp. 15, 266 (1973)). At the middles of those curves, from 0.4 to 78 eV, r²SCAN's closest approach is off by a mean 5.4% (the mark was 5%, the signed mean is +3.7% and the worst 13%), CCSD(T)'s by 5.4% and the ZBL formula's by 9.7%. In its changes between pairs, of a mean 0.61 Å, r²SCAN is off by 21% (the mark was a third), with the right sign in 219 of the 222 over 0.1 Å.", "doubts": ["CCSD(T) puts the free V atom's configuration that is lowest in r²SCAN 0.3 eV over another. So the two methods' curves end in unlike atoms, and r²SCAN's last few eV are less sure, as are the formulas' errors against them.", "All the methods lack spin–orbit coupling, which is strong in Bi. In rough tests of six pairs with W, Pt, Pb or Bi (smeared r²SCAN without spin, in the double-zeta basis), it raised the repulsion by 8 to 48% at 2 to 5 eV, and moved it by up to 5% near 35 eV, and by at most 0.6% over 200 eV. So the last few eV are probably too low, and the free atom's spin needn't be the real one's.", "Some of these results are doubtful; see the notes after them."], "free_atoms_in_r²SCAN": {"V": {"spin": 5, "highest_filled_level_eV": -2.8, "spin_in_other_methods": {"ωB97M-V": 3, "Hartree–Fock": 3, "CCSD(T)": 3}}, "Bi": {"spin": 3, "highest_filled_level_eV": -5.56}}, "energies_eV": [{"distance_Å": 0.3, "r²SCAN": 10609.6, "LDA": 10584.6, "PBE0": 10603.5, "ωB97M-V": 10608.8, "Hartree–Fock": 10623.7, "ZBL": 11340.3, "Kr–C": 10382.7, "Molière": 11152.1}, {"distance_Å": 0.35, "r²SCAN": 7068.7, "LDA": 7047.9, "PBE0": 7063.7, "ωB97M-V": 7067.7, "Hartree–Fock": 7080.8, "ZBL": 7575.2, "Kr–C": 6895.7, "Molière": 7763.5}, {"distance_Å": 0.4, "r²SCAN": 4835.6, "LDA": 4819.0, "PBE0": 4831.7, "ωB97M-V": 4834.8, "Hartree–Fock": 4844.1, "ZBL": 5238.7, "Kr–C": 4731.4, "Molière": 5569.8}, {"distance_Å": 0.45, "r²SCAN": 3427.3, "LDA": 3413.0, "PBE0": 3424.2, "ωB97M-V": 3426.8, "Hartree–Fock": 3435.1, "MP2": 3427.9, "CCSD(T)": 3429.2, "ZBL": 3724.5, "Kr–C": 3333.1, "Molière": 4082.4}, {"distance_Å": 0.5, "r²SCAN": 2499.7, "LDA": 2487.1, "PBE0": 2497.3, "ωB97M-V": 2499.9, "Hartree–Fock": 2508.1, "MP2": 2500.6, "CCSD(T)": 2502.2, "ZBL": 2708.3, "Kr–C": 2399.8, "Molière": 3039.5}, {"distance_Å": 0.6, "r²SCAN": 1382.6, "LDA": 1372.5, "PBE0": 1380.8, "ωB97M-V": 1382.8, "Hartree–Fock": 1391.0, "MP2": 1383.3, "CCSD(T)": 1384.9, "ZBL": 1509.0, "Kr–C": 1310.7, "Molière": 1742.0}, {"distance_Å": 0.7, "r²SCAN": 790.9, "LDA": 783.1, "PBE0": 789.6, "ωB97M-V": 791.2, "Hartree–Fock": 798.4, "MP2": 790.9, "CCSD(T)": 792.5, "ZBL": 886.2, "Kr–C": 754.9, "Molière": 1029.7}, {"distance_Å": 0.8, "r²SCAN": 476.8, "LDA": 470.3, "PBE0": 475.9, "ωB97M-V": 477.1, "Hartree–Fock": 484.3, "MP2": 476.1, "CCSD(T)": 478.0, "ZBL": 541.2, "Kr–C": 451.8, "Molière": 621.9}, {"distance_Å": 0.9, "r²SCAN": 302.3, "LDA": 296.7, "PBE0": 301.5, "ωB97M-V": 302.5, "Hartree–Fock": 309.8, "MP2": 301.1, "CCSD(T)": 303.1, "ZBL": 340.8, "Kr–C": 278.1, "Molière": 381.6}, {"distance_Å": 1.0, "r²SCAN": 199.0, "LDA": 194.0, "PBE0": 198.4, "ωB97M-V": 199.0, "Hartree–Fock": 206.3, "MP2": 197.5, "CCSD(T)": 199.5, "ZBL": 220.2, "Kr–C": 174.8, "Molière": 237.2}, {"distance_Å": 1.1, "r²SCAN": 133.8, "LDA": 129.1, "PBE0": 133.3, "ωB97M-V": 133.6, "Hartree–Fock": 141.1, "MP2": 132.2, "CCSD(T)": 134.1, "ZBL": 145.5, "Kr–C": 111.6, "Molière": 148.9}, {"distance_Å": 1.2, "r²SCAN": 90.1, "LDA": 86.15, "PBE0": 90.02, "ωB97M-V": 90.48, "Hartree–Fock": 95.95, "MP2": 89.09, "CCSD(T)": 90.69, "ZBL": 98.05, "Kr–C": 72.11, "Molière": 94.24}, {"distance_Å": 1.3, "r²SCAN": 59.7, "LDA": 56.6, "PBE0": 59.78, "ωB97M-V": 60.16, "Hartree–Fock": 65.33, "MP2": 59.57, "CCSD(T)": 60.32, "ZBL": 67.28, "Kr–C": 47.02, "Molière": 60.07}, {"distance_Å": 1.4, "r²SCAN": 39.69, "LDA": 36.62, "PBE0": 39.83, "ωB97M-V": 40.02, "Hartree–Fock": 44.91, "MP2": 38.66, "CCSD(T)": 39.95, "ZBL": 46.94, "Kr–C": 30.9, "Molière": 38.52}, {"distance_Å": 1.5, "r²SCAN": 25.94, "LDA": 23.47, "PBE0": 26.13, "ωB97M-V": 26.49, "Hartree–Fock": 30.98, "MP2": 25.55, "CCSD(T)": 26.36, "ZBL": 33.24, "Kr–C": 20.42, "Molière": 24.82}, {"distance_Å": 1.6, "r²SCAN": 16.7, "LDA": 14.46, "PBE0": 16.92, "ωB97M-V": 17.24, "Hartree–Fock": 21.47, "MP2": 16.43, "CCSD(T)": 17.09, "ZBL": 23.86, "Kr–C": 13.57, "Molière": 16.07}, {"distance_Å": 1.8, "r²SCAN": 6.335, "LDA": 4.451, "PBE0": 6.578, "ωB97M-V": 6.825, "Hartree–Fock": 10.61, "MP2": 6.335, "CCSD(T)": 6.686, "ZBL": 12.75, "Kr–C": 6.065, "Molière": 6.811}, {"distance_Å": 2.0, "r²SCAN": 1.429, "LDA": -0.408, "PBE0": 1.596, "ωB97M-V": 1.727, "Hartree–Fock": 5.022, "MP2": 1.831, "CCSD(T)": 1.515, "ZBL": 7.08, "Kr–C": 2.747, "Molière": 2.923}, {"distance_Å": 2.2, "r²SCAN": -0.815, "LDA": -2.351, "PBE0": -0.654, "ωB97M-V": -0.518, "Hartree–Fock": 2.257, "MP2": -0.368, "CCSD(T)": -0.654, "ZBL": 4.054, "Kr–C": 1.257, "Molière": 1.267}, {"distance_Å": 2.4, "r²SCAN": -1.663, "LDA": -2.903, "PBE0": -1.519, "ωB97M-V": -1.388, "Hartree–Fock": 0.814, "MP2": -0.688, "CCSD(T)": -1.201, "ZBL": 2.376, "Kr–C": 0.58, "Molière": 0.554}], "closest_approach": {"about": "The turning point of a head-on collision with that energy in the centre-of-mass frame, by interpolating each method's energies.", "values": [{"energy_eV": 1, "distance_Å": {"r²SCAN": 2.028, "LDA": 1.922, "PBE0": 2.039, "ωB97M-V": 2.048, "Hartree–Fock": 2.363, "MP2": 2.051, "CCSD(T)": 2.033, "ZBL": 2.738, "Kr–C": 2.259, "Molière": 2.257}, "formulas'_errors_in_%_of_r²SCAN's_distance": {"ZBL": 35.0, "Kr–C": 11.4, "Molière": 11.3}, "of_the_methods_but_Hartree–Fock": {"spread_in_%_of_r²SCAN's_distance": 6.3, "against_ZBL": "all stop the atoms closer together"}}, {"energy_eV": 3, "distance_Å": {"r²SCAN": 1.918, "LDA": 1.845, "PBE0": 1.926, "ωB97M-V": 1.933, "Hartree–Fock": 2.133, "MP2": 1.933, "CCSD(T)": 1.924, "ZBL": 2.312, "Kr–C": 1.978, "Molière": 1.994}, "formulas'_errors_in_%_of_r²SCAN's_distance": {"ZBL": 20.6, "Kr–C": 3.1, "Molière": 4.0}, "of_the_methods_but_Hartree–Fock": {"spread_in_%_of_r²SCAN's_distance": 4.6, "against_ZBL": "all stop the atoms closer together"}}, {"energy_eV": 10, "distance_Å": {"r²SCAN": 1.711, "LDA": 1.671, "PBE0": 1.716, "ωB97M-V": 1.722, "Hartree–Fock": 1.816, "MP2": 1.708, "CCSD(T)": 1.72, "ZBL": 1.881, "Kr–C": 1.675, "Molière": 1.71}, "formulas'_errors_in_%_of_r²SCAN's_distance": {"ZBL": 10.0, "Kr–C": -2.1, "Molière": 0.0}, "of_the_methods_but_Hartree–Fock": {"spread_in_%_of_r²SCAN's_distance": 3.0, "against_ZBL": "all stop the atoms closer together"}}, {"energy_eV": 30, "distance_Å": {"r²SCAN": 1.466, "LDA": 1.445, "PBE0": 1.468, "ωB97M-V": 1.47, "Hartree–Fock": 1.509, "MP2": 1.461, "CCSD(T)": 1.469, "ZBL": 1.531, "Kr–C": 1.407, "Molière": 1.457}, "formulas'_errors_in_%_of_r²SCAN's_distance": {"ZBL": 4.4, "Kr–C": -4.0, "Molière": -0.6}, "of_the_methods_but_Hartree–Fock": {"spread_in_%_of_r²SCAN's_distance": 1.7, "against_ZBL": "all stop the atoms closer together"}}, {"energy_eV": 100, "distance_Å": {"r²SCAN": 1.174, "LDA": 1.163, "PBE0": 1.173, "ωB97M-V": 1.175, "Hartree–Fock": 1.189, "MP2": 1.171, "CCSD(T)": 1.175, "ZBL": 1.195, "Kr–C": 1.125, "Molière": 1.187}, "formulas'_errors_in_%_of_r²SCAN's_distance": {"ZBL": 1.8, "Kr–C": -4.2, "Molière": 1.1}, "of_the_methods_but_Hartree–Fock": {"spread_in_%_of_r²SCAN's_distance": 1.0, "against_ZBL": "all stop the atoms closer together"}}, {"energy_eV": 300, "distance_Å": {"r²SCAN": 0.902, "LDA": 0.897, "PBE0": 0.901, "ωB97M-V": 0.902, "Hartree–Fock": 0.908, "MP2": 0.901, "CCSD(T)": 0.902, "ZBL": 0.929, "Kr–C": 0.884, "Molière": 0.95}, "formulas'_errors_in_%_of_r²SCAN's_distance": {"ZBL": 3.0, "Kr–C": -2.0, "Molière": 5.4}, "of_the_methods_but_Hartree–Fock": {"spread_in_%_of_r²SCAN's_distance": 0.5, "against_ZBL": "all stop the atoms closer together"}}, {"energy_eV": 1000, "distance_Å": {"r²SCAN": 0.657, "LDA": 0.655, "PBE0": 0.657, "ωB97M-V": 0.657, "Hartree–Fock": 0.658, "MP2": 0.657, "CCSD(T)": 0.657, "ZBL": 0.677, "Kr–C": 0.648, "Molière": 0.706}, "formulas'_errors_in_%_of_r²SCAN's_distance": {"ZBL": 3.0, "Kr–C": -1.4, "Molière": 7.4}, "of_the_methods_but_Hartree–Fock": {"spread_in_%_of_r²SCAN's_distance": 0.3, "against_ZBL": "all stop the atoms closer together"}}, {"energy_eV": 3000, "distance_Å": {"r²SCAN": 0.4707, "LDA": 0.47, "PBE0": 0.4706, "ωB97M-V": 0.4707, "Hartree–Fock": 0.4712, "MP2": 0.4709, "CCSD(T)": 0.471, "ZBL": 0.4836, "Kr–C": 0.4657, "Molière": 0.502}, "formulas'_errors_in_%_of_r²SCAN's_distance": {"ZBL": 2.7, "Kr–C": -1.1, "Molière": 6.7}, "of_the_methods_but_Hartree–Fock": {"spread_in_%_of_r²SCAN's_distance": 0.2, "against_ZBL": "all stop the atoms closer together"}}]}, "momentum_transfer_cross_section": {"about": "The classical scattering integral of 1 − cos θ over the impact area, at that energy in the centre-of-mass frame, by our own quadrature. A calculated curve counts only where it's positive, so the pair's attraction is left out. The nuclear stopping is the energy that the moving atom loses to one at rest, integrated over the impact area, and so is that area times half its loss in a head-on collision. It's for the elements' mean masses, and leaves out electronic stopping.", "values": [{"energy_eV": 100, "area_Å²": {"r²SCAN": 5.02, "LDA": 4.94, "PBE0": 5.02, "ωB97M-V": 5.03, "MP2": 5.0, "CCSD(T)": 5.04, "ZBL": 5.2, "Kr–C": 4.56, "Molière": 5.0}, "formulas'_errors_in_%_of_r²SCAN's_area": {"ZBL": 3.5, "Kr–C": -9.3, "Molière": -0.4}, "nuclear_stopping": {"V on Bi": {"energy_in_the_laboratory_eV": 124, "eV_Å²": {"r²SCAN": 197.0, "ZBL": 204.0}}, "Bi on V": {"energy_in_the_laboratory_eV": 510, "eV_Å²": {"r²SCAN": 808.0, "ZBL": 836.0}}}}, {"energy_eV": 300, "area_Å²": {"r²SCAN": 3.09, "LDA": 3.06, "PBE0": 3.09, "ωB97M-V": 3.09, "MP2": 3.08, "CCSD(T)": 3.1, "ZBL": 3.21, "Kr–C": 2.9, "Molière": 3.3}, "formulas'_errors_in_%_of_r²SCAN's_area": {"ZBL": 3.7, "Kr–C": -6.4, "Molière": 6.7}, "nuclear_stopping": {"V on Bi": {"energy_in_the_laboratory_eV": 373, "eV_Å²": {"r²SCAN": 364.0, "ZBL": 377.0}}, "Bi on V": {"energy_in_the_laboratory_eV": 1531, "eV_Å²": {"r²SCAN": 1490.0, "ZBL": 1550.0}}}}, {"energy_eV": 1000, "area_Å²": {"r²SCAN": 1.66, "LDA": 1.65, "PBE0": 1.66, "ωB97M-V": 1.66, "MP2": 1.66, "CCSD(T)": 1.66, "ZBL": 1.76, "Kr–C": 1.61, "Molière": 1.9}, "formulas'_errors_in_%_of_r²SCAN's_area": {"ZBL": 6.2, "Kr–C": -2.7, "Molière": 14.7}, "nuclear_stopping": {"V on Bi": {"energy_in_the_laboratory_eV": 1244, "eV_Å²": {"r²SCAN": 651.0, "ZBL": 691.0}}, "Bi on V": {"energy_in_the_laboratory_eV": 5102, "eV_Å²": {"r²SCAN": 2670.0, "ZBL": 2840.0}}}}, {"energy_eV": 3000, "area_Å²": {"r²SCAN": 0.89, "LDA": 0.887, "PBE0": 0.89, "ωB97M-V": 0.89, "MP2": 0.891, "CCSD(T)": 0.891, "ZBL": 0.938, "Kr–C": 0.867, "Molière": 1.02}, "formulas'_errors_in_%_of_r²SCAN's_area": {"ZBL": 5.4, "Kr–C": -2.6, "Molière": 15.1}, "nuclear_stopping": {"V on Bi": {"energy_in_the_laboratory_eV": 3731, "eV_Å²": {"r²SCAN": 1050.0, "ZBL": 1100.0}}, "Bi on V": {"energy_in_the_laboratory_eV": 15307, "eV_Å²": {"r²SCAN": 4290.0, "ZBL": 4530.0}}}}]}, "electronic_states": {"about": "In r²SCAN. The screening is the energy as a share of the bare nuclei's repulsion. The spin is the excess of electrons with one spin over those with the other, or 2S. Where S² is well over S(S + 1), the determinant mixes several spin states, and its spin needn't be the true ground state's. Other methods' spins are given where their lowest configuration's differs. A dipole is positive if the second atom's end is. The next configuration's energy is over the lowest's, and is given only where one that was run lies within 1 eV. It has to differ in its numbers of σ, π, δ or φ electrons, or of doubly filled orbitals.", "values": [{"distance_Å": 0.3, "screening": 0.116, "electrons": "37 σ, 45 π, 20 δ, 4 φ", "spin": 2, "S²": 2.0, "highest_filled_level_eV": -2.45, "dipole_D": -2.95, "spin_in_other_methods": {"LDA": 0}, "next_configuration_eV": 0.43, "starts_tried": 16}, {"distance_Å": 0.35, "screening": 0.09, "electrons": "38 σ, 44 π, 20 δ, 4 φ", "spin": 0, "S²": 0.0, "highest_filled_level_eV": -3.16, "dipole_D": 2.4, "starts_tried": 8}, {"distance_Å": 0.4, "screening": 0.0704, "electrons": "38 σ, 44 π, 20 δ, 4 φ", "spin": 0, "S²": 0.0, "highest_filled_level_eV": -4.24, "dipole_D": 2.54, "starts_tried": 7}, {"distance_Å": 0.45, "screening": 0.0561, "electrons": "38 σ, 44 π, 20 δ, 4 φ", "spin": 0, "S²": 0.12, "highest_filled_level_eV": -4.5, "dipole_D": 0.63, "next_configuration_eV": 0.95, "starts_tried": 6}, {"distance_Å": 0.5, "screening": 0.0455, "electrons": "38 σ, 44 π, 20 δ, 4 φ", "spin": 0, "S²": 0.31, "highest_filled_level_eV": -4.49, "dipole_D": -2.51, "spin_in_other_methods": {"Hartree–Fock": 2}, "next_configuration_eV": 0.43, "starts_tried": 9}, {"distance_Å": 0.6, "screening": 0.0302, "electrons": "38 σ, 44 π, 20 δ, 4 φ", "spin": 0, "S²": 0.0, "highest_filled_level_eV": -4.8, "dipole_D": -3.47, "starts_tried": 8}, {"distance_Å": 0.7, "screening": 0.0201, "electrons": "38 σ, 44 π, 20 δ, 4 φ", "spin": 0, "S²": 0.0, "highest_filled_level_eV": -4.58, "dipole_D": -2.53, "starts_tried": 8}, {"distance_Å": 0.8, "screening": 0.0139, "electrons": "38 σ, 44 π, 20 δ, 4 φ", "spin": 0, "S²": 0.0, "highest_filled_level_eV": -4.77, "dipole_D": -2.28, "starts_tried": 7}, {"distance_Å": 0.9, "screening": 0.0099, "electrons": "38 σ, 44 π, 20 δ, 4 φ", "spin": 0, "S²": 0.0, "highest_filled_level_eV": -4.96, "dipole_D": -2.84, "starts_tried": 15}, {"distance_Å": 1.0, "screening": 0.00724, "electrons": "38 σ, 44 π, 20 δ, 4 φ", "spin": 0, "S²": 0.0, "highest_filled_level_eV": -4.97, "dipole_D": -4.04, "starts_tried": 16}, {"distance_Å": 1.1, "screening": 0.00536, "electrons": "38 σ, 44 π, 20 δ, 4 φ", "spin": 0, "S²": 0.0, "highest_filled_level_eV": -4.28, "dipole_D": -4.74, "next_configuration_eV": 0.52, "starts_tried": 22}, {"distance_Å": 1.2, "screening": 0.00393, "electrons": "39 σ, 45 π, 18 δ, 4 φ", "spin": 4, "S²": 6.16, "highest_filled_level_eV": -4.74, "dipole_D": -1.41, "spin_in_other_methods": {"LDA": 2, "PBE0": 2, "ωB97M-V": 2, "MP2": 2, "CCSD(T)": 2}, "next_configuration_eV": 0.06, "starts_tried": 38}, {"distance_Å": 1.3, "screening": 0.00282, "electrons": "39 σ, 45 π, 18 δ, 4 φ", "spin": 4, "S²": 6.1, "highest_filled_level_eV": -4.07, "dipole_D": -1.47, "spin_in_other_methods": {"MP2": 2}, "next_configuration_eV": 0.61, "starts_tried": 31}, {"distance_Å": 1.4, "screening": 0.00202, "electrons": "39 σ, 45 π, 18 δ, 4 φ", "spin": 4, "S²": 6.08, "highest_filled_level_eV": -3.66, "dipole_D": -1.15, "spin_in_other_methods": {"LDA": 2, "ωB97M-V": 2, "MP2": 0, "CCSD(T)": 2}, "next_configuration_eV": 0.09, "starts_tried": 38}, {"distance_Å": 1.5, "screening": 0.00142, "electrons": "40 σ, 44 π, 18 δ, 4 φ", "spin": 4, "S²": 6.12, "highest_filled_level_eV": -4.06, "dipole_D": -1.0, "next_configuration_eV": 0.47, "starts_tried": 30}, {"distance_Å": 1.6, "screening": 0.000972, "electrons": "40 σ, 44 π, 18 δ, 4 φ", "spin": 4, "S²": 6.13, "highest_filled_level_eV": -4.34, "dipole_D": -1.63, "starts_tried": 33}, {"distance_Å": 1.8, "screening": 0.000415, "electrons": "40 σ, 44 π, 18 δ, 4 φ", "spin": 4, "S²": 6.18, "highest_filled_level_eV": -3.91, "dipole_D": -2.51, "next_configuration_eV": 0.29, "starts_tried": 36}, {"distance_Å": 2.0, "screening": 0.000104, "electrons": "41 σ, 44 π, 17 δ, 4 φ", "spin": 2, "S²": 2.46, "highest_filled_level_eV": -4.67, "dipole_D": -3.04, "next_configuration_eV": 0.31, "starts_tried": 34}, {"distance_Å": 2.2, "screening": -6.52e-05, "electrons": "41 σ, 44 π, 17 δ, 4 φ", "spin": 2, "S²": 2.87, "highest_filled_level_eV": -4.94, "dipole_D": -3.48, "next_configuration_eV": 0.66, "starts_tried": 28}, {"distance_Å": 2.4, "screening": -0.000145, "electrons": "41 σ, 44 π, 17 δ, 4 φ", "spin": 2, "S²": 3.27, "highest_filled_level_eV": -4.74, "dipole_D": -3.62, "next_configuration_eV": 0.54, "starts_tried": 27}]}, "convergence_with_the_basis": [{"distance_Å": 0.45, "r²SCAN_eV": {"double_zeta": 3478.8, "triple_zeta": 3427.3, "quadruple_zeta": 3423.1}, "triple_over_quadruple_in_%": 0.1}, {"distance_Å": 0.9, "r²SCAN_eV": {"double_zeta": 310.7, "triple_zeta": 302.3, "quadruple_zeta": 300.9}, "triple_over_quadruple_in_%": 0.4}, {"distance_Å": 1.5, "r²SCAN_eV": {"double_zeta": 26.2, "triple_zeta": 25.94, "quadruple_zeta": 25.89}, "triple_over_quadruple_in_%": 0.2}, {"distance_Å": 1.8, "r²SCAN_eV": {"double_zeta": 6.359, "triple_zeta": 6.335, "quadruple_zeta": 6.302}, "triple_over_quadruple_in_%": 0.5}], "against_VASP": {"about": "How close VASP's PAW files can come. These are other runs than those above: r²SCAN without spin and with Fermi smearing of 0.3 eV, for the pair and its atoms, so that both codes treat spin and occupations alike. The values are free energies. VASP had its PBE-made files, a cubic box of 11 Å and the stated cutoff. Its error is against PySCF with all electrons, and includes those of its frozen cores, its overlapping spheres, its cutoff and its box, and that of PySCF's basis. The box's reached 3.5% in tests with Cs, at 3 eV. VASP's error is given as a percentage only where the all-electron repulsion is over 3 eV. A null is a run that didn't converge or finish, as VASP's may not where its spheres overlap far.", "values": [{"distance_Å": 1.0, "all_electrons_eV": 195.9, "VASP_eV": {"V and Bi at 400 eV": 19.88, "V_pv and Bi_d at 400 eV": 120.6, "V_sv_GW and Bi_sv_GW at 900 eV": 226.4}, "error_in_%": {"V and Bi at 400 eV": -89.9, "V_pv and Bi_d at 400 eV": -38.4, "V_sv_GW and Bi_sv_GW at 900 eV": 15.6}}, {"distance_Å": 1.1, "all_electrons_eV": 130.6, "VASP_eV": {"V and Bi at 400 eV": 15.65, "V_pv and Bi_d at 400 eV": 80.37, "V_sv_GW and Bi_sv_GW at 900 eV": 142.6}, "error_in_%": {"V and Bi at 400 eV": -88.0, "V_pv and Bi_d at 400 eV": -38.4, "V_sv_GW and Bi_sv_GW at 900 eV": 9.3}}, {"distance_Å": 1.2, "all_electrons_eV": 87.08, "VASP_eV": {"V and Bi at 400 eV": 13.29, "V_pv and Bi_d at 400 eV": 55.89, "V_sv_GW and Bi_sv_GW at 900 eV": 91.93}, "error_in_%": {"V and Bi at 400 eV": -84.7, "V_pv and Bi_d at 400 eV": -35.8, "V_sv_GW and Bi_sv_GW at 900 eV": 5.6}}, {"distance_Å": 1.3, "all_electrons_eV": 57.51, "VASP_eV": {"V and Bi at 400 eV": 11.58, "V_pv and Bi_d at 400 eV": 39.99, "V_sv_GW and Bi_sv_GW at 900 eV": 59.67}, "error_in_%": {"V and Bi at 400 eV": -79.9, "V_pv and Bi_d at 400 eV": -30.5, "V_sv_GW and Bi_sv_GW at 900 eV": 3.7}}, {"distance_Å": 1.4, "all_electrons_eV": 37.51, "VASP_eV": {"V and Bi at 400 eV": 9.925, "V_pv and Bi_d at 400 eV": 28.73, "V_sv_GW and Bi_sv_GW at 900 eV": 38.45}, "error_in_%": {"V and Bi at 400 eV": -73.5, "V_pv and Bi_d at 400 eV": -23.4, "V_sv_GW and Bi_sv_GW at 900 eV": 2.5}}, {"distance_Å": 1.5, "all_electrons_eV": 24.16, "VASP_eV": {"V and Bi at 400 eV": 8.017, "V_pv and Bi_d at 400 eV": 20.29, "V_sv_GW and Bi_sv_GW at 900 eV": 24.5}, "error_in_%": {"V and Bi at 400 eV": -66.8, "V_pv and Bi_d at 400 eV": -16.0, "V_sv_GW and Bi_sv_GW at 900 eV": 1.4}}, {"distance_Å": 1.6, "all_electrons_eV": 15.05, "VASP_eV": {"V and Bi at 400 eV": 5.846, "V_pv and Bi_d at 400 eV": 13.69, "V_sv_GW and Bi_sv_GW at 900 eV": 15.2}, "error_in_%": {"V and Bi at 400 eV": -61.1, "V_pv and Bi_d at 400 eV": -9.0, "V_sv_GW and Bi_sv_GW at 900 eV": 1.0}}, {"distance_Å": 1.8, "all_electrons_eV": 4.232, "VASP_eV": {"V and Bi at 400 eV": 1.68, "V_pv and Bi_d at 400 eV": 4.301, "V_sv_GW and Bi_sv_GW at 900 eV": 4.315}, "error_in_%": {"V and Bi at 400 eV": -60.3, "V_pv and Bi_d at 400 eV": 1.6, "V_sv_GW and Bi_sv_GW at 900 eV": 2.0}}, {"distance_Å": 2.0, "all_electrons_eV": -0.799, "VASP_eV": {"V and Bi at 400 eV": -1.377, "V_pv and Bi_d at 400 eV": -0.693, "V_sv_GW and Bi_sv_GW at 900 eV": -0.754}}, {"distance_Å": 2.2, "all_electrons_eV": null, "VASP_eV": {"V and Bi at 400 eV": -2.951, "V_pv and Bi_d at 400 eV": -2.759, "V_sv_GW and Bi_sv_GW at 900 eV": -2.793}}]}, "notes_on_the_results": {"doubts": ["At 1.4, 2.4 Å a coupled-cluster amplitude is over 0.25, so one determinant describes the pair poorly, and MP2 and CCSD(T) are less sure there."]}, "run_times": ["a free atom's levels in PySCF, in r²SCAN and then Hartree–Fock, to choose its frozen core, 2 runs (1 atoms): 5 to 11 s each on 16 vCPUs (AMD EPYC, Intel Xeon).", "all-electron runs of a free atom in PySCF: a search of its configurations in r²SCAN, and then LDA, PBE0, ωB97M-V, Hartree–Fock, MP2 and CCSD(T), 2 runs (1 atoms): 87 to 179 s each on 16 vCPUs (AMD EPYC).", "all-electron runs of the pair at each distance in PySCF: a search of its configurations in r²SCAN, and then LDA, PBE0, ωB97M-V, Hartree–Fock, MP2 and CCSD(T) (2 atoms): 12,096 s on 32 vCPUs (AMD EPYC).", "a search of the pair's configurations, in all-electron Hartree–Fock in PySCF (2 atoms): 9,686 s on 32 vCPUs (AMD EPYC).", "all-electron runs of a free atom in PySCF, from each high-spin filling of its s and d orbitals: r²SCAN, LDA, PBE0, ωB97M-V, Hartree–Fock, MP2 and CCSD(T) (1 atoms): 87 s on 16 vCPUs (Intel Xeon).", "all-electron r²SCAN single points without spin in PySCF, of the pair and its atoms (2 atoms): 242 s on 16 vCPUs (AMD EPYC)."]}